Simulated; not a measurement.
{"formula": "Sr2IrZn7", "space_group": "P-4m2", "property": "orbital make-up of the electronic states", "method": {"name": "r²SCAN, with Löwdin's projections of the states", "program": "our DFT code", "known_error": "In our tests on 61 crystals, our DFT code and VASP agreed within 0.05 eV on a centre and 1 point on a share nine times in ten, but another choice of orbitals often changes a share by 10 to 60% of itself, and typically moves a centre by 0.1 eV, or by 0.3 for an early metal's d and 0.7 for a metal's p."}, "notes": ["Our DFT code projects the states on free atoms' orbitals, made orthogonal by Löwdin's method, and our own script averages over energy, so counts and shares are approximate.", "A shell's centre is the mean energy of the middle 80% of its filled states, over all its element's atoms, and its marks are the means around their 10% and 90% points. Its count includes its share of the bonds, so a formally empty shell has one too.", "In our tests against measurement (in arXiv:1505.05245 and arXiv:2007.11150), r²SCAN put the d states of Zn and Cd 1.6 to 3.2 eV too high.", "Energies are from the Fermi level, and states are counted down to −12 eV, or −17 for Zn 3d. A shell may have gaps between its marks, so its centre is a mean and needn't be a level. Weight in a distant band can pull a mark far out, and the centre too.", "Densities of states are of both spins, and are converged to about 5%, except beside narrow peaks and in dips. Those at the Fermi level are averaged over about 0.1 eV, so beside a steep edge they take in its tail.", "The empty d shell of Sr is projected on for the shares, and not for the counts.", "The d shell of Sr is wide enough to take in part of the neighbours' states, so its weight at the Fermi level can be too high.", "These states are calculated without spin–orbit coupling, which would split Ir 5d."], "caution": "Some of these results are doubtful; see the notes after them.", "structure": {"cell": {"a": 4.207, "c": 10.995}, "sites": [["Sr", "2g", 0, 0.5, 0.2449], ["Ir", "1a", 0, 0, 0], ["Zn", "1b", 0.5, 0.5, 0], ["Zn", "1c", 0.5, 0.5, 0.5], ["Zn", "1d", 0, 0, 0.5], ["Zn", "2g", 0, 0.5, 0.6325], ["Zn", "2g", 0, 0.5, 0.8724]], "relaxed_in": "r²SCAN", "starting_structure": "a calculated one from the Alexandria database"}, "values": {"filled_shells": {"Ir 5d": {"electrons_per_atom": 8.7, "centre_eV": -2.12, "lower_mark_eV": -4.2, "upper_mark_eV": -0.9}, "Zn 3d": {"electrons_per_atom": 10.0, "centre_eV": -7.37, "lower_mark_eV": -7.8, "upper_mark_eV": -6.9}}, "states_at_the_fermi_level_per_eV_per_atom": 0.5, "mean_states_per_eV_per_atom_in_ranges_from_the_fermi_level": {"−1.5 to 0 eV": 0.48, "−0.3 to 0 eV": 0.51, "0 to 0.3 eV": 0.42, "0 to 1.5 eV": 0.43}, "shares_at_the_fermi_level_percent": {"Sr 4d": 29, "Ir 5d": 14, "Zn 3d": 1, "the rest": 56}, "states_at_the_fermi_level_per_eV_per_atom_of_its_element": {"Sr 4d": 0.72, "Ir 5d": 0.69, "Zn 3d": 0.01}}, "ground_state": {"method": "r²SCAN", "program": "our DFT code", "energy_above_hull_meV_per_atom": 75, "magnetic_order": "none"}, "notes_on_the_results": {"notes": ["Within 1.5 eV of the Fermi level the density of states, per eV and atom and averaged over about 0.1 eV, is highest (0.57) at −1.35 eV. Within 1.5 eV of the Fermi level it is lowest (0.32) at the lower end of that range.", "The rest of the states lies in shells that aren't named, such as most elements' outer s, or in no orbital, as between the atoms. At the Fermi level it is so large that the named shells are a poor description. Most metals' empty p shells aren't projected on, so their neighbours' counts and shares take in part of that weight."]}, "run_times": {"this_property": ["Our DFT code, r²SCAN single point with density of states, 2 runs (10 atoms, 324 k-points, 1,536-point k-mesh for the density of states): 32 to 39 s each on 16 vCPUs (AMD EPYC).", "Of these, the runs added for the analysis of the shells (methods run: r²SCAN) used 10 vCPU-minutes.", "Of these, the runs added for the analysis of the Fermi level (methods run: r²SCAN) used 8.5 vCPU-minutes.", "A calculation may also rest on runs that weren't added for it."]}}